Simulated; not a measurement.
{"formula": "Sr3SnS4", "space_group": "Pmm2", "property": "second-order optical susceptibility", "method": {"name": "r²SCAN perturbation theory to third order, for the electrons at low frequency with the ions held, on the structure from r²SCAN+rVV10", "program": "The DFT code, with our own scripts for the figures over directions", "known_error": "In our tests on CdTe, ZnGeP₂, GaAs and ZnO, whose gaps in r²SCAN are under 1.5 eV, the largest entries were 1.2, 1.2, 1.35 and 3.2 times those measured with infrared light (ZnO's by Zu et al., arXiv:2304.14532), and a smaller entry was far rougher."}, "notes": ["The response has local fields but no excitons, and keeps r²SCAN's own gap, which is about 0.9 eV on its k-mesh, though a mesh can miss the band edges.", "d is half of χ⁽²⁾, in Voigt's notation with x, y and z along a, b and c. Symmetry, and Kleinman's at low frequency, gives the entries that aren't listed, and all change sign in the inverted crystal.", "A powder's d is Kurtz and Perry's root mean square over orientations, which ignores phase matching. The largest d is a size, without its sign.", "Where a cation has a lone pair, as Pb, Bi and Sn can, r²SCAN can greatly overstate the polar distortion, as it did in PbTiO₃ and Sn₂P₂S₆.", "The values leave out spin–orbit coupling."], "caution": "The crystal's structure or ground state is in some doubt; see the notes after the results.", "structure": {"cell": {"a": 4.207, "b": 11.939, "c": 4.259}, "sites": [["Sr", "1a", 0, 0, 0], ["Sr", "2h", 0.5, 0.2536, 0.4984], ["Sn", "1b", 0, 0.5, 0.0011], ["S", "1c", 0.5, 0, 0.4997], ["S", "1d", 0.5, 0.5, 0.4058], ["S", "2g", 0, 0.252, 0.0009]], "relaxed_in": "r²SCAN+rVV10", "starting_structure": "a calculated one from the Open Quantum Materials Database"}, "values": {"powder_d_pm_per_V": 162, "largest_d_with_pump_and_harmonic_polarised_alike_pm_per_V": 288, "light_polarised_for_that_d": "at θ = 53° from z and φ = 0° from x", "d_pm_per_V": {"d31": -242, "d33": -44.8, "d32": -3.56}, "refractive_indices_for_light_polarised": {"along a": 2.743, "along b": 2.353, "along c": 2.634}, "miller_ratio_pm_per_V": 0.891}, "ground_state": {"method": "r²SCAN+rVV10", "program": "dft", "energy_above_hull_meV_per_atom": 28, "magnetic_order": "none"}, "notes_on_the_results": {"notes": ["Miller's ratio is the powder's d over the cube of the mean linear susceptibility. The run bounds its own numerical error at 0.01 pm/V in an entry of d.", "The remaining notes are on the crystal's structure and ground state.", "At its size, the gap in r²SCAN+rVV10 is typically 20 to 40% too narrow, by our tests, and can be under half the real one."]}, "run_times": {"this_property": ["r²SCAN DFPT Raman tensors and χ⁽²⁾ with their ground state (8 atoms, 72 k-points, 624-point k-mesh for the density and further k-points of its own for the field's response): 14 min on 16 vCPUs (Intel Xeon)."]}}